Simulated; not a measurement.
{"formula": "TlMnScSe3", "space_group": "Cmcm", "property": "relaxed structure and formation energy", "method": {"name": "r²SCAN+rVV10", "program": "our DFT code"}, "notes": ["A learned potential took the relaxation's first steps, and DFT finished it. No distortion of lower symmetry was looked for, except any that an order of spins or orbitals brings, so the crystal may be unstable against one.", "The values with spin–orbit coupling rest on a further run, with no atom moved and the spins started along c. All the others leave it out. In our tests on six compounds, our DFT code and VASP differed by 0.01 eV per atom on average in the coupling's effect on the formation energy.", "The hull is built from a list of measured and predicted phases of these elements, in the same method. Most of those were relaxed by a learned potential and then loosely by DFT, which in a few left the potential's cell as it was.", "In our tests the cohesive energies of 22 transition metals missed by 0.4 eV per atom on average, and a compound carries its elements' errors in proportion.", "Without spin–orbit coupling, which lowers free atoms of Tl, Pb, Bi and Po, the cohesive energy is too high.", "A label such as Se1 counts that element's sites, in the structure's order.", "Our list of phases has no other structure of this formula, so none was compared.", "Its gap is called direct or indirect in the zone of the magnetic cell, which is twice as large as the crystal's primitive cell and folds its bands.", "Without a U, the gap in r²SCAN+rVV10 of a compound with moments on an open d shell can be several times too narrow.", "r²SCAN+rVV10 can choose the wrong magnetic order, or give one to a crystal that really has none."], "structure": {"cell": {"a": 3.945, "b": 14.312, "c": 10.529}, "sites": [["Tl", "4c", 0, 0.2554, 0.25], ["Mn", "4c", 0, 0.5472, 0.25], ["Sc", "4a", 0, 0, 0], ["Se", "4c", 0, 0.9397, 0.25], ["Se", "8f", 0, 0.3718, 0.5446]], "relaxed_in": "r²SCAN+rVV10", "before_relaxation": {"source": "a calculated one from the Alexandria database", "space_group": "Cmcm", "cell": {"a": 4, "b": 14.756, "c": 10.577}, "sites": [["Tl", "4c", 0, 0.2506, 0.25], ["Mn", "4c", 0, 0.5419, 0.25], ["Sc", "4a", 0, 0, 0], ["Se", "4c", 0, 0.9369, 0.25], ["Se", "8f", 0, 0.3758, 0.5478]]}}, "values": {"formation_energy_eV_per_atom": -1.252, "energy_above_hull_meV_per_atom": 30, "cohesive_energy_eV_per_atom": 4.27, "band_gap_eV": 1.47, "gap_is_direct": false, "least_direct_gap_eV": 1.49, "density_g_per_cm3": 6.05, "volume_Å3_per_atom": 24.77, "magnetic_order": "antiferromagnetic", "kind_of_order_is_decided_in_this_method": true, "net_moment_μB_per_formula_unit": 0.0, "formation_energy_with_spin_orbit_eV_per_atom": -1.224, "band_gap_with_spin_orbit_eV": 1.43, "dimensions_of_bonding": 3, "is_polar": false, "nearest_neighbours_Å": {"Mn–Se": 2.45, "Sc–Se": 2.73, "Tl–Se": 3.29}, "neighbours": {"Tl": "8 Se (2 at 3.29, 4 at 3.45 and 2 at 3.52 Å) and 2 Mn at 3.57 Å", "Mn": "4 Se (2 at 2.45 and 2 at 2.50 Å), 4 Sc at 3.36 Å and 2 Tl at 3.57 Å [MnSe₄ tetrahedron, angles 104 to 124°]", "Sc": "6 Se (4 at 2.73 and 2 at 2.77 Å) and 4 Mn at 3.36 Å [ScSe₆ octahedron]", "Se1": "2 Mn at 2.50 Å (104° apart), 2 Sc at 2.77 Å and 2 Tl at 3.29 Å", "Se2": "1 Mn at 2.45 Å, 2 Sc at 2.73 Å and 3 Tl (2 at 3.45 and 1 at 3.52 Å)"}, "shortest_distances_of_other_pairs_Å": {"Tl–Tl": 3.95, "Mn–Mn": 3.95, "Sc–Sc": 3.95}, "lowest_mixture_of_other_formulas": [{"formula": "TlScSe2", "space_group": "R-3m", "share_of_atoms": 0.667, "formation_energy_eV_per_atom": -1.457, "structure_is_from": "the Materials Project"}, {"formula": "MnSe", "space_group": "P6_3/mmc", "share_of_atoms": 0.333, "formation_energy_eV_per_atom": -0.93, "structure_is_from": "the Materials Project"}], "energy_above_that_mixture_meV_per_atom": 30}, "notes_on_the_results": {"notes": ["Through its 8 Se, Tl shares faces with 2 Tl, edges with 4 Tl, 3 Mn and 6 Sc, and corners with 4 Mn and 4 Sc. Through its 4 Se, Mn shares edges with 3 Tl and 4 Sc, and corners with 4 Tl and 2 Mn (Mn–Se–Mn 104°). Through its 6 Se, Sc shares edges with 6 Tl, 4 Mn and 2 Sc, and corners with 4 Tl and 2 Sc (Sc–Se–Sc 144°).", "The formation energy is relative to hcp Tl, antiferromagnetic δ-Mn (lower in r²SCAN+rVV10 than its usual form), hcp Sc (ferromagnetic in r²SCAN+rVV10, unlike the real metal; the moments lower that metal by about 40 meV per Sc atom) and trigonal Se."], "on_the_method": {"known_error": "On compounds with a large volume per atom in our tests, it missed measured formation enthalpies by 0.06 eV per atom and volumes by 1.7% on average. Its competing phases and elements may have used any of our builds. Put on one zero, their energies agreed within 0.13 meV per atom in nine of ten, but about one magnetic run in fifty ended in another state."}}, "run_times": {"relaxation_and_ground_state": ["The learned potential PET-OMat, first guess at the structure, which DFT may not use (12 atoms): 8 s on 4 vCPUs (Intel Xeon).", "Our DFT code, r²SCAN+rVV10 single point, 4 runs (12 atoms, spin-polarised): from 28 s (48 k-points) to 54 s (80 k-points, light settings) on 4 vCPUs (Intel Xeon), summing to 2.7 min.", "Our DFT code, r²SCAN+rVV10 single point, 8 runs (spin-polarised): from 9 s (12 atoms, 192 k-points) to 47 s (24 atoms, 40 k-points, light settings) on 16 vCPUs, summing to 4.1 min.", "Our DFT code, r²SCAN+rVV10 relaxation, 4 runs (spin-polarised): from 21 s (12 atoms, 144 k-points, 2 steps) to 75 s (24 atoms, 72 k-points, 2 steps) on 16 vCPUs (Intel Xeon), summing to 3.1 min.", "Our DFT code, r²SCAN+rVV10 single point with band energies, 4 runs (24 atoms, spin-polarised): from 19 s (12 k-points, bands at 13 k-points) to 51 s (72 k-points, bands at 62 k-points) on 16 vCPUs, summing to 2.4 min.", "Our DFT code, r²SCAN+rVV10+SOC single point with band energies (24 atoms, 12 k-points, bands at 13 k-points): 41 s on 16 vCPUs (AMD EPYC).", "Together these used 2.9 vCPU-hours."]}}